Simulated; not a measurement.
{"subject": "A step of wet etching: the Zn–O bond of Zn(OH)(H₂O)₂–OZn(OH)(H₂O)₂, attacked in water by Cl⁻, with 3 further water molecules", "context": "The cluster is a free molecule that stands for one site of an oxide of In, Ga, Zn or Sn, such as IGZO or ITO, with no lattice to hold it. A metal starts with at most four neighbours here, fewer than it has in many solids, and so may react far more easily than its film. Its levels include its uptake of water, which is taken to be fast, so they aren't like for like with a nonmetal's. It can take up only the case's own few waters, which it shares with any second metal, so it may still have too few. The etchant is met in chloride baths. Clusters and etchants are crossed systematically, so this needn't be a workable etch, and one step's rate isn't a film's etch rate.", "cluster_smiles": "[OH][Zn](<-[OH2])(<-[OH2])[O:2][Zn:1]([OH])(<-[OH2])<-[OH2]", "etchant_smiles": "[Cl-:3]", "numbered_atoms": "1 is the centre, 2 leaves it, and 3 or an atom like it attacks. Protons on N, O, S and halogens are free to move, so the names are of the starting forms.", "total_charge": -1, "method": {"search": "A learned potential (OrbMol-v2), with a correction for the solvent that we fitted to DFT, searched at random for the complexes, intermediates and saddles, with protons passing directly or by way of the other molecules. It kept only paths on which the named etchant breaks the named bond, though a water may bind the centre too, and which leave the cluster's other bonds whole. So an attack by another of the molecules, on another bond or on a capping group may be faster. It also left out structures with a further bridge to a metal, which can be much lower. Most of that search ran on a quicker network that we taught to copy the potential, which then refined the lowest. A second search tried more of the waters on each metal, and other ways of sharing them and their protons, at the minima and saddles of the likelier paths, and a third did so again at those that then seemed to decide the barrier. DFT converged those that seemed clearly lower, and ωB97M-V chose among them. B3LYP-D4 binds each of a metal's ligands about 10 kJ/mol more weakly than ωB97M-V. That, and its liking for H₃O⁺, were then allowed for in choosing those forms, the paths and the side wells. All structures are closed shells, so no path by way of radicals, or of the solid's own electrons and holes, was searched.", "structures_and_vibrations": "B3LYP-D4 in PySCF, in a C-PCM continuum of water with SMD's radii (but at least 2 Å for metals), then converged the lowest candidates, followed each saddle downhill to both its ends by relaxations in short steps, and gave the vibrations, by differences of its forces. Its basis is def2-SVP on H to F, and def2-TZVP on heavier atoms without the main groups' f functions, with diffuse functions on N, chalcogens and halogens. Every structure, vibration and energy here is from DFT or beyond. ", "energies": "Final energies are single points by PySCF, in the def2-TZVPD basis with density fitting, in SMD's continuum of water at 25 °C, with SMD18's radii for Br and I and at least 2 Å for each metal. Elements past Kr have def2's scalar-relativistic core potentials, and there is no other relativity, no spin–orbit coupling and no counterpoise correction. The second continuum is C-PCM, with 1.2 times the van der Waals radii (1.32 Å for H, and at least 2.4 Å for metals) and no surface tensions. The values in a vacuum are on the same structures. There most ions with two or more negative charges don't bind their last electrons, which only the basis holds in. CCSD(T) is a composite estimate of its basis limit in a vacuum, with ωB97M-V's solvation energy added: Hartree–Fock in quadruple zeta, MP2's correlation extrapolated from triple and quadruple zeta (both by PySCF), and Psi4's DLPNO-CCSD(T) less its local MP2 in triple zeta, with its normal cut-offs, but for a tight one on pairs and looser ones on triples. The bases are jun-cc-pV(n+d)Z for H, B to F and Al to Cl, cc-pwCVnZ for the d block, and aug-cc-pwCVnZ less its highest diffuse shell for the heavier p block, with core potentials from Cu on. The d block's outer cores and the heavier p block's d shells are correlated, and other cores are frozen. On 14 small reactions of ours, the local approximation was 0.014 eV (0.6% of their mean size) from canonical CCSD(T) on average, and at most 0.04 eV (3%), and bound every complex a little too weakly.", "charges_and_bond_orders": "Charges, Wiberg's bond orders (both in intrinsic atomic orbitals) and frontier levels are ωB97M-V's in SMD. Atoms are numbered by their lines in that point's own structure, and angles are in degrees.", "free_energies": "A free energy adds to each method's energy the zero-point and thermal terms of a rigid rotor and harmonic oscillator, with Grimme's free-rotor entropy for soft modes, at 1 mol/L. Each state is the lowest arrangement that was found for it, with no symmetry number or entropy of conformers, so values are for one bond. Changes of conformer and of hydrogen bonds, the moves of protons away from an intermediate's centre or within the reactants' and products' complexes, and a metal's uptake of water are all taken to be fast.", "barriers_and_rates": "The barrier is the largest rise in free energy along the path, from the separate reactants, their complex, or any intermediate that is reached before that rise's top. B3LYP-D4, with estimated thermal terms, judges which minima off the path are so reached. But where such a minimum seemed deep enough to raise the barrier, and its way in lay within about 30 kJ/mol of that top, ωB97M-V at 25 °C settles it for all methods. Every method's barrier is along the path that is lowest by ωB97M-V, which needn't be its own lowest. Rates are Eyring's, with no tunnelling or recrossing. The continuum is that of pure water at 25 °C at every temperature, which is a rough stand-in for a hot or concentrated bath, and its own entropy is counted in the energy. Bringing molecules together costs a gas's entropy here, so a barrier from the separate reactants probably grows too fast with temperature, by roughly 15 kJ/mol in 100 K, and these rates give no reliable activation energy."}, "known_errors": "These calculations missed their check against measurements, in every method. On 31 measured rates of molecules in water, ωB97M-V's barriers are 13 kJ/mol (17%) off on average, which is over a hundredfold in rate. It orders 49 of 53 clearly different pairs of molecules' rates rightly, but its differences are about as far off as the measured ones are large. Against 19 etch rates of Si, Ge and their compounds, each taken as one site's barrier, it's 27 kJ/mol (30%) off, and orders only 16 of 21 clear pairs rightly, so it doesn't predict selectivities. Its 22 activation energies are 30 kJ/mol (51%) too low on average. No molecule tested an oxidation, fluoride's attack on Si, or any bond of Si or Ge but Si–O, and nothing tested HfO₂, ZrO₂, a low-k film or any III–V compound but AlN. For metals, ωB97M-V's barriers are 15 kJ/mol (29%) too low on average for eight exchanges on dissolved Al and Ga. Against nine etch rates of metals' oxides they are 44 (54%) too low, and order only 8 of 14 clear pairs rightly. In our own tests, three new searches in place of the one, with an earlier and less thorough way of following them up, moved 102 barriers by 4 kJ/mol (6%) on average, 13 of them by over 10, and by at most 26. Converging and vibrating the structures again in a triple-zeta basis on every atom moved 21 smaller cases' barriers by 1.2 kJ/mol (1.4%) on average, and by at most 4. The forces leave out the grid's response. Adding it, on a finer grid, moved 34 structures' free energies by 0.3 kJ/mol on average (0.4% of a typical barrier), and by at most 3.", "separate_reactants": {"about": "The zero of every level is the cluster alone at 1 mol/L, and the etchant together with its waters at 1 mol/L, each in the continuum. The cluster's form has OH(Zn) and OH(Zn)(Zn) in place of the named form's O(Zn)(Zn) and OH₂(Zn), since none was found that is clearly lower by ωB97M-V. Its metal has taken up no more water there, so the other levels include any that it then binds. The etchant's waters are arranged as in a further search, for forms with fewer hydrogen bonds, whose softer vibrations lower the free energy. ", "cluster": {"centre": "Zn6", "centre's_charge": 1.54, "centre's_neighbours": [{"atoms": "Zn6–O5", "group": "OH(Zn), which leaves", "length_ang": 2.0, "bond_order": 0.16, "charge": -1.17, "hydrogen_bonds_accepted": 0}, {"atoms": "Zn6–O7", "group": "OH", "length_ang": 1.952, "bond_order": 0.21, "charge": -1.08, "hydrogen_bonds_accepted": 1, "angle_from_the_leaving_atom": 105}, {"atoms": "Zn6–O8", "group": "OH₂", "length_ang": 2.078, "bond_order": 0.12, "charge": -0.81, "hydrogen_bonds_accepted": 0, "angle_from_the_leaving_atom": 111}, {"atoms": "Zn6–O9", "group": "OH", "length_ang": 1.949, "bond_order": 0.21, "charge": -1.08, "hydrogen_bonds_accepted": 1, "angle_from_the_leaving_atom": 101}], "highest_filled_eV": -10.229, "lowest_empty_eV": 0.43, "imaginary_modes_counted_as_real_per_cm": ["68i"]}, "etchant_with_its_waters": {"molecules": "Cl⁻ + 3 H₂O", "highest_filled_eV": -9.739, "imaginary_modes_counted_as_real_per_cm": ["16i"]}}, "mechanism": "binding first: the metal takes a new group, beside its waters or in place of one, and the bond breaks afterwards", "lowest_path_found": [{"point": "the reactants' complex", "molecules": "Zn₂H₁₀O₇ + Cl⁻ + 3 H₂O", "free_energy_at_25_C_kJ_per_mol": {"ωB97M-V": 0.4, "PBE0-D3(BJ)": -10.0, "r²SCAN-D4": -10.9, "LC-ωPBE-D3(BJ)": 1.5, "ωB97M-V in C-PCM": -14.6}, "energy_without_thermal_terms_by_ωB97M-V_kJ_per_mol": -81.4, "centre": "Zn6", "centre's_charge": 1.54, "centre's_neighbours": [{"atoms": "Zn6–O5", "group": "OH(Zn), which leaves", "length_ang": 1.986, "bond_order": 0.16, "charge": -1.17, "hydrogen_bonds_accepted": 0}, {"atoms": "Zn6–O7", "group": "OH", "length_ang": 1.931, "bond_order": 0.23, "charge": -1.11, "hydrogen_bonds_accepted": 1, "angle_from_the_leaving_atom": 111}, {"atoms": "Zn6–O8", "group": "OH₂", "length_ang": 2.092, "bond_order": 0.12, "charge": -0.83, "hydrogen_bonds_accepted": 0, "angle_from_the_leaving_atom": 103}, {"atoms": "Zn6–O9", "group": "OH", "length_ang": 1.969, "bond_order": 0.19, "charge": -1.02, "hydrogen_bonds_accepted": 2, "angle_from_the_leaving_atom": 105}], "imaginary_modes_counted_as_real_per_cm": ["4i"]}, {"point": "saddle 1", "what": "Between the two ends of its descents, Zn6–Cl10 forms.", "unstable_mode_per_cm": "46i", "that_mode_mostly_changes": ["Zn6–Cl10"], "free_energy_at_25_C_kJ_per_mol": {"ωB97M-V": 16.4, "PBE0-D3(BJ)": 13.3, "r²SCAN-D4": 9.4, "LC-ωPBE-D3(BJ)": 22.8, "ωB97M-V in C-PCM": 5.9}, "energy_without_thermal_terms_by_ωB97M-V_kJ_per_mol": -70.5, "centre": "Zn6", "centre's_charge": 1.53, "centre's_neighbours": [{"atoms": "Zn6–O5", "group": "OH(Zn), which leaves", "length_ang": 1.991, "bond_order": 0.17, "charge": -1.09, "hydrogen_bonds_accepted": 1}, {"atoms": "Zn6–O7", "group": "OH", "length_ang": 1.91, "bond_order": 0.26, "charge": -1.21, "hydrogen_bonds_accepted": 0, "angle_from_the_leaving_atom": 127}, {"atoms": "Zn6–O8", "group": "OH₂", "length_ang": 2.071, "bond_order": 0.13, "charge": -0.87, "hydrogen_bonds_accepted": 0, "angle_from_the_leaving_atom": 105}, {"atoms": "Zn6–O9", "group": "OH₂", "length_ang": 2.107, "bond_order": 0.1, "charge": -0.84, "hydrogen_bonds_accepted": 0, "angle_from_the_leaving_atom": 99}, {"atoms": "Zn6–Cl10", "group": "Cl", "length_ang": 3.03, "bond_order": 0.05, "charge": -0.83, "hydrogen_bonds_accepted": 2, "angle_from_the_leaving_atom": 81}]}, {"point": "intermediate 1", "what": "an intermediate with the bond whole, and a new group other than water on the metal", "molecules": "Zn₂H₈O₆Cl⁻ + 4 H₂O", "free_energy_at_25_C_kJ_per_mol": {"ωB97M-V": -21.5, "PBE0-D3(BJ)": -33.9, "r²SCAN-D4": -36.8, "LC-ωPBE-D3(BJ)": -20.2, "ωB97M-V in C-PCM": -43.9}, "energy_without_thermal_terms_by_ωB97M-V_kJ_per_mol": -114.1, "centre": "Zn6", "centre's_charge": 1.5, "centre's_neighbours": [{"atoms": "Zn6–O5", "group": "OH(Zn), which leaves", "length_ang": 1.996, "bond_order": 0.15, "charge": -1.11, "hydrogen_bonds_accepted": 1}, {"atoms": "Zn6–O7", "group": "OH₂", "length_ang": 2.079, "bond_order": 0.12, "charge": -0.88, "hydrogen_bonds_accepted": 0, "angle_from_the_leaving_atom": 98}, {"atoms": "Zn6–O9", "group": "OH", "length_ang": 1.954, "bond_order": 0.19, "charge": -1.04, "hydrogen_bonds_accepted": 2, "angle_from_the_leaving_atom": 102}, {"atoms": "Zn6–Cl10", "group": "Cl", "length_ang": 2.263, "bond_order": 0.28, "charge": -0.81, "hydrogen_bonds_accepted": 0, "angle_from_the_leaving_atom": 117}]}, {"point": "saddle 2", "what": "Between the two ends of its descents, Zn6–O5 breaks and H17 moves from O9 to O4.", "unstable_mode_per_cm": "77i", "that_mode_mostly_changes": ["O5–Zn6"], "free_energy_at_25_C_kJ_per_mol": {"ωB97M-V": 20.7, "PBE0-D3(BJ)": 15.6, "r²SCAN-D4": 5.6, "LC-ωPBE-D3(BJ)": 26.1, "ωB97M-V in C-PCM": -2.8}, "energy_without_thermal_terms_by_ωB97M-V_kJ_per_mol": -62.0, "centre": "Zn6", "centre's_charge": 1.5, "centre's_neighbours": [{"atoms": "Zn6–O5", "group": "OH(Zn), which leaves", "length_ang": 2.824, "bond_order": 0, "charge": -1.09, "hydrogen_bonds_accepted": 1}, {"atoms": "Zn6–O7", "group": "OH", "length_ang": 1.959, "bond_order": 0.2, "charge": -1.02, "hydrogen_bonds_accepted": 2, "angle_from_the_leaving_atom": 78}, {"atoms": "Zn6–O8", "group": "OH₂", "length_ang": 2.095, "bond_order": 0.12, "charge": -0.84, "hydrogen_bonds_accepted": 0, "angle_from_the_leaving_atom": 77}, {"atoms": "Zn6–O9", "group": "OH", "length_ang": 1.964, "bond_order": 0.2, "charge": -1.05, "hydrogen_bonds_accepted": 1, "angle_from_the_leaving_atom": 79}, {"atoms": "Zn6–Cl10", "group": "Cl", "length_ang": 2.366, "bond_order": 0.2, "charge": -0.85, "hydrogen_bonds_accepted": 0, "angle_from_the_leaving_atom": 173}], "other_changing_bonds": [{"atoms": "O4–H17", "length_ang": 1.071, "bond_order": 0.59}, {"atoms": "O9–H17", "length_ang": 1.414, "bond_order": 0.27}]}, {"point": "the products' complex", "molecules": "ZnH₇O₄⁺ + ZnH₃O₃Cl²⁻ + 3 H₂O", "free_energy_at_25_C_kJ_per_mol": {"ωB97M-V": -4.1, "PBE0-D3(BJ)": -18.1, "r²SCAN-D4": -22.4, "LC-ωPBE-D3(BJ)": -5.1, "ωB97M-V in C-PCM": -23.1}, "energy_without_thermal_terms_by_ωB97M-V_kJ_per_mol": -91.5, "centre": "Zn6", "centre's_charge": 1.49, "centre's_neighbours": [{"atoms": "Zn6–O5", "group": "OH₂(Zn), which leaves", "length_ang": 3.572, "bond_order": 0, "charge": -0.89, "hydrogen_bonds_accepted": 0}, {"atoms": "Zn6–O7", "group": "OH", "length_ang": 1.991, "bond_order": 0.17, "charge": -1.02, "hydrogen_bonds_accepted": 2}, {"atoms": "Zn6–O8", "group": "OH", "length_ang": 1.991, "bond_order": 0.17, "charge": -1.02, "hydrogen_bonds_accepted": 2}, {"atoms": "Zn6–O9", "group": "OH", "length_ang": 1.991, "bond_order": 0.17, "charge": -1.01, "hydrogen_bonds_accepted": 2}, {"atoms": "Zn6–Cl10", "group": "Cl", "length_ang": 2.31, "bond_order": 0.24, "charge": -0.83, "hydrogen_bonds_accepted": 0}]}], "barrier": {"at_25_C_kJ_per_mol": {"ωB97M-V": 42.2, "PBE0-D3(BJ)": 49.5, "r²SCAN-D4": 42.5, "LC-ωPBE-D3(BJ)": 46.2, "ωB97M-V in C-PCM": 41.1}, "range_over_the_methods_kJ_per_mol": 8.4, "that_range_as_percent_of_ωB97M-V's_barrier": 20, "by_ωB97M-V_it_runs": "from intermediate 1 to saddle 2", "its_parts_by_ωB97M-V_kJ_per_mol": {"energy_in_a_vacuum": 61.8, "the_continuum": -9.8, "zero_point_energy": -7.8, "thermal_enthalpy": 1.2, "minus_T_times_entropy": -3.2}, "the_same_rise_by_the_structures'_B3LYP-D4_kJ_per_mol": 50.9}, "rates": [{"celsius": 25, "barrier_by_ωB97M-V_kJ_per_mol": 42.2, "log10_of_the_rate_per_second_with_1_mol_per_L_of_etchant": {"ωB97M-V": 5.4, "PBE0-D3(BJ)": 4.1, "r²SCAN-D4": 5.4, "LC-ωPBE-D3(BJ)": 4.7, "ωB97M-V in C-PCM": 5.6}}, {"celsius": 80, "barrier_by_ωB97M-V_kJ_per_mol": 41.9, "log10_of_the_rate_per_second_with_1_mol_per_L_of_etchant": {"ωB97M-V": 6.7, "PBE0-D3(BJ)": 5.6, "r²SCAN-D4": 6.6, "LC-ωPBE-D3(BJ)": 6.1, "ωB97M-V in C-PCM": 6.8}}], "net_reaction": {"about": "That bond's reaction with the neutral reagent, between separate molecules in the continuum with no explicit water, each at 1 mol/L but for water, which is pure. The form of [OH][Zn](<-[OH2])(<-[OH2])[O][Zn]([OH])(<-[OH2])<-[OH2] that is used has OH(Zn) and OH(Zn)(Zn) in place of the named form's O(Zn)(Zn) and OH₂(Zn), since none was found that is clearly lower by ωB97M-V. Against eight measured equilibria, ωB97M-V's net reactions are 28 kJ/mol (109%) too favourable for the four in which HF replaces a borate's OH, and 6 (47%) off on average for the rest.", "smiles": "Cl + [OH][Zn](<-[OH2])(<-[OH2])[O][Zn]([OH])(<-[OH2])<-[OH2] >> [OH][Zn](<-[OH2])(<-[OH2])[Cl] + [OH][Zn]([OH])(<-[OH2])<-[OH2]", "free_energy_at_25_C_kJ_per_mol": {"ωB97M-V": -55.4, "PBE0-D3(BJ)": -49.2, "r²SCAN-D4": -42.7, "LC-ωPBE-D3(BJ)": -49.0, "CCSD(T)": -59.8, "ωB97M-V in C-PCM": -33.4}, "energy_without_thermal_terms_by_ωB97M-V_kJ_per_mol": -31.7}, "other_saddles_or_held_points": {"about": "These are the structures' own B3LYP-D4 energies, with no thermal terms, above the reactants' complex. None is on the paths above.", "list": [{"between": ["intermediate 1", "an intermediate with the bond whole, and a new group other than water on the metal"], "is_a_saddle": true, "energy_kJ_per_mol": 22.0, "changing_bonds_ang": ["O–H 1.19", "O–H 1.13", "O–H 1.25", "O–H 1.31"]}, {"between": ["the products' complex", "an intermediate with the bond whole, and a new group other than water on the metal"], "is_a_saddle": false, "energy_kJ_per_mol": 29.5, "changing_bonds_ang": ["O–Zn 3.48"]}]}, "starts_in_the_search": 9767, "series": ["Zn(OH)(H₂O)₂ bound to a metal through O, in which what changes is the group that leaves", "Zn(OH)(H₂O)₂–OZn(OH)(H₂O)₂ with each etchant"], "structures_ang": {"the separate cluster": ["O -0.605 -3.624 -0.699", "Zn -0.295 -1.828 -0.171", "O -1.988 -0.972 0.653", "O 0.930 -1.546 1.468", "O 0.403 -0.329 -1.268", "Zn 0.330 1.320 -0.140", "O -1.556 1.515 0.321", "O 0.944 2.981 -1.228", "O 1.636 0.887 1.240", "H 0.027 -3.891 -1.382", "H -2.810 -1.234 0.212", "H -1.909 0.059 0.555", "H 1.707 -2.126 1.479", "H 1.834 2.918 -1.614", "H -1.686 2.044 1.121", "H -0.098 -0.233 -2.091", "H 0.359 3.230 -1.963", "H 1.492 1.397 2.049", "H 1.285 -0.569 1.457"], "the reactants' complex": ["O -3.019 0.966 1.683", "Zn -1.637 0.088 0.693", "O -1.968 -1.927 0.424", "O -1.572 0.802 -1.226", "O 0.271 0.152 1.164", "Zn 1.620 0.129 -0.292", "O 3.202 -0.838 0.245", "O 2.021 2.158 -0.614", "O 0.605 -0.367 -1.905", "Cl -0.563 3.753 -1.104", "O -2.261 3.559 1.642", "O 2.188 -3.271 0.464", "O -0.052 -2.824 -1.106", "H -3.046 0.641 2.594", "H -2.821 -2.148 0.019", "H -1.252 -2.334 -0.170", "H -1.355 1.767 -1.220", "H -0.743 0.362 -1.633", "H 3.881 -0.820 -0.445", "H 1.197 2.703 -0.749", "H 2.500 2.585 0.114", "H 1.056 -0.173 -2.738", "H 0.504 -0.435 1.898", "H -1.730 3.623 0.822", "H -2.548 2.604 1.680", "H 1.979 -3.389 1.402", "H 2.619 -2.360 0.403", "H 0.210 -1.952 -1.518", "H 0.715 -3.051 -0.525"], "saddle 1": ["O 2.111 -2.065 -1.306", "Zn 0.656 -1.275 -0.329", "O -1.173 -2.321 -0.404", "O 0.869 -1.024 1.610", "O -0.029 0.452 -1.106", "Zn -0.455 1.899 0.193", "O -1.068 3.661 -0.219", "O 0.782 1.533 1.812", "O -2.177 1.054 1.065", "Cl 2.346 2.751 -0.587", "O -2.358 -0.492 -2.028", "O 3.898 -0.024 -1.135", "O -1.655 -1.340 2.150", "H 1.865 -2.197 -2.232", "H -1.746 -1.807 -1.030", "H -1.579 -2.194 0.481", "H 1.602 -1.525 1.996", "H -0.649 -1.285 2.144", "H -0.318 4.148 -0.588", "H 1.611 1.889 1.427", "H 0.904 0.517 1.823", "H -2.879 0.910 0.411", "H 0.654 0.825 -1.685", "H -2.349 -0.673 -2.980", "H -1.501 -0.021 -1.837", "H 3.372 0.787 -0.970", "H 3.234 -0.760 -1.227", "H -1.930 -1.594 3.043", "H -2.038 0.170 1.507"], "intermediate 1": ["O 0.530 -2.173 -1.840", "Zn -0.794 -1.248 -0.776", "O -2.679 -1.772 -0.610", "O -0.871 0.763 -1.267", "O -0.224 -1.122 1.159", "Zn -1.381 0.182 2.133", "O -3.224 -0.593 1.567", "O 1.555 2.327 0.870", "O -1.095 1.816 1.101", "Cl -1.215 0.202 4.390", "O 1.614 1.734 -1.862", "O 2.367 -0.328 1.126", "O 2.711 -0.786 -1.620", "H 1.892 -1.372 -1.770", "H -3.204 -1.481 -1.369", "H -3.092 -1.062 0.643", "H -1.029 1.265 -0.401", "H 0.005 1.100 -1.589", "H -3.901 0.088 1.437", "H 0.575 2.212 0.997", "H 0.234 -2.279 -2.755", "H -0.257 -1.994 1.578", "H -1.718 2.527 1.307", "H 2.108 0.881 -1.856", "H 1.673 2.053 -0.930", "H 2.624 -0.511 0.196", "H 1.427 -0.646 1.176", "H 1.920 1.428 1.046", "H 3.449 -1.212 -2.081"], "saddle 2": ["O -0.122 -0.687 -3.341", "Zn -0.397 0.218 -1.651", "O -1.865 -1.008 -0.815", "O -1.364 1.999 -1.523", "O 0.998 0.383 -0.315", "Zn -0.533 0.865 2.009", "O -0.986 -0.994 1.589", "O 1.440 1.048 2.691", "O -1.022 2.410 0.899", "Cl -1.576 1.282 4.091", "O -0.378 -3.025 -2.123", "O 2.651 2.109 0.586", "O 0.892 -2.593 0.442", "H 0.759 -0.496 -3.694", "H -1.610 -1.046 0.177", "H -1.651 -1.895 -1.169", "H -1.249 2.243 -0.487", "H -0.945 2.711 -2.029", "H -1.555 -1.363 2.279", "H 2.011 1.513 2.012", "H 1.486 1.577 3.502", "H 1.274 -0.510 -0.054", "H -1.753 2.889 1.314", "H -0.578 -3.772 -2.705", "H -0.217 -2.229 -2.717", "H 3.557 1.813 0.415", "H 2.043 1.429 0.122", "H 0.486 -2.812 -0.420", "H 0.202 -2.059 0.916"], "the products' complex": ["O 0.558 0.402 -3.769", "Zn 0.292 0.150 -1.898", "O -0.711 -1.523 -1.322", "O -0.802 1.656 -1.092", "O 1.950 0.096 -0.722", "Zn -0.389 -0.155 1.966", "O -0.023 -1.924 1.128", "O 1.185 0.997 1.566", "O -1.931 0.633 0.983", "Cl -0.792 -0.328 4.234", "O 0.808 3.300 0.355", "O -3.277 -0.879 -0.698", "O 2.340 -2.463 0.118", "H 1.028 -0.353 -4.151", "H -1.683 -1.336 -1.260", "H -0.450 -1.744 -0.355", "H -1.298 1.294 -0.271", "H -0.208 2.354 -0.711", "H -0.514 -2.640 1.554", "H 1.864 0.941 2.253", "H 1.707 0.473 0.200", "H 2.213 -0.841 -0.525", "H -2.418 1.274 1.518", "H 1.645 3.543 -0.068", "H 1.013 2.472 0.890", "H -3.728 -0.288 -1.320", "H -2.858 -0.272 -0.012", "H 3.015 -2.503 0.812", "H 1.465 -2.335 0.599"]}, "run_times": ["search by a learned potential (OrbMol-v2) plus a model of solvation (29 atoms): 780 s on 32 vCPUs (AMD EPYC).", "convergence of saddles, with the descents to their ends, by B3LYP-D4 in C-PCM water, in PySCF, 5 runs (29 atoms): 714 to 1,122 s each on 16 vCPUs (AMD EPYC, Intel Xeon).", "relaxation of the lowest candidates by B3LYP-D4 in C-PCM water, in PySCF, 6 runs (29 atoms): 395 to 760 s each on 16 vCPUs (AMD EPYC, Intel Xeon).", "search by a learned potential (OrbMol-v2) plus a model of solvation, 9 runs (10 to 29 atoms): 84 to 1,518 s each on 16 vCPUs (AMD EPYC).", "vibrations by B3LYP-D4 in C-PCM water, in PySCF, 7 runs (29 atoms): 777 to 1,161 s each on 32 vCPUs (AMD EPYC, Intel Xeon).", "def2-TZVPD single points in PySCF, in four functionals in SMD water, and in ωB97M-V also in C-PCM and a vacuum, 8 runs (29 atoms): 680 to 1,011 s each on 8 vCPUs (AMD EPYC, Intel Xeon).", "relaxation of the lowest candidates by B3LYP-D4 in C-PCM water, in PySCF (19 atoms): 254 s on 8 vCPUs (AMD EPYC).", "vibrations by B3LYP-D4 in C-PCM water, in PySCF (19 atoms): 961 s on 16 vCPUs (AMD EPYC).", "relaxation of the lowest candidates by B3LYP-D4 in C-PCM water, in PySCF, 4 runs (2 to 11 atoms): 16 to 191 s each on 4 vCPUs (AMD EPYC).", "vibrations by B3LYP-D4 in C-PCM water, in PySCF, 4 runs (2 to 11 atoms): 7 to 200 s each on 4 vCPUs (AMD EPYC).", "search by a learned potential (OrbMol-v2) plus a model of solvation, 2 runs (2 to 10 atoms): 9 to 241 s each on 4 vCPUs (AMD EPYC).", "def2-TZVPD single points in PySCF, in four functionals in SMD water, and in ωB97M-V also in C-PCM and a vacuum, 5 runs (2 to 19 atoms): 9 to 429 s each on 4 vCPUs (AMD EPYC, Intel Xeon)."]}